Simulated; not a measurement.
{"formula": "Sr2GdRuO6", "space_group": "C2/m", "property": "band gap", "method": {"name": "HSE06, without phonons or spin–orbit coupling", "program": "dft", "known_error": "In our one test on a magnet of a 4d or 5d metal HSE06's gap was about 2 eV wider than the measured one, and in 44 magnetic insulators of 3d metals it missed by 0.7 eV on average."}, "notes": ["Whether the gap is direct is judged in the zone of the magnetic cell, which is twice as large as the crystal's primitive cell and folds its bands.", "HSE06 with spin–orbit coupling isn't set up here for magnets.", "The remaining notes are on the crystal's structure and ground state.", "A real form can lie above another if it is made at high pressure or temperature. DFT can also misrank two forms, as r²SCAN puts rutile above anatase, and hcp Co above bcc.", "r²SCAN can choose the wrong magnetic order, or give one to a crystal that really has none."], "caution": "The crystal's structure or ground state is in some doubt; see the notes after the results.", "structure": {"cell": {"a": 9.981, "b": 5.8, "c": 5.873, "beta": 124.83}, "sites": [["Sr", "4i", 0.2463, 0, 0.7342], ["Gd", "2a", 0, 0, 0], ["Ru", "2d", 0, 0.5, 0.5], ["O", "4i", 0.27, 0, 0.1867], ["O", "8j", 0.0468, 0.2642, 0.317]], "relaxed_in": "r²SCAN", "starting_structure": "a calculated one from the Materials Project"}, "values": {"band_gap_eV": 2.37, "gap_type": "indirect", "least_direct_gap_eV": 2.48, "band_gap_with_spin_orbit_eV": null}, "ground_state": {"method": "r²SCAN", "program": "dft", "energy_above_hull_meV_per_atom": 6, "band_gap_eV": 1.08, "magnetic_order": "antiferromagnetic"}, "notes_on_the_results": {"notes": ["The remaining notes are on the crystal's structure and ground state.", "The crystal lies 6 meV per atom above another structure of this formula, one from the Materials Project in space group P2_1/c.", "The ground state leaves out spin–orbit coupling, which is strong on Ru, and can change or remove the moments, and with them the order and any gap."]}, "run_times": {"this_property": ["HSE06 single point with band energies (20 atoms, 24 k-points, bands at 7 k-points, spin-polarised): 53 s on 16 vCPUs (AMD EPYC)."]}}